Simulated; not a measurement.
{"formula": "Y3C", "space_group": "R-3m", "property": "plasma frequency and Fermi velocity", "method": {"name": "r²SCAN", "program": "The DFT code and BoltzTraP2 26.3.1", "known_error": "In our tests on 28 metals, its plasma frequencies missed the measured ones by 13% in the median and were mostly too high, most of all in the magnets Fe and FeSn, at 1.7 and 2.6 times the measured."}, "notes": ["BoltzTraP2 interpolated the bands from 2964 irreducible k-points. The sums over the Fermi surface are at 300 K, without spin–orbit coupling. The plasma frequency is Drude's, unscreened. All electrons are taken to have one mean free path λ, which isn't calculated. Correlations that make electrons heavier are left out.", "These are the figures of the magnetic order that is given, and can change much with that order.", "The remaining notes are on the crystal's structure and ground state.", "r²SCAN can give a metal moments that are too large, or that the real one lacks, and can choose the wrong order."], "caution": "The crystal's structure or ground state is in some doubt; see the notes after the results.", "values": {"plasma_frequency_eV": 1.27, "rms_fermi_velocity_1e5_m_per_s": 1.95, "resistivity_times_mean_free_path_1e-16_ohm_m2": 65.8, "lowest_plasma_frequency_eV": 1.14, "highest_plasma_frequency_eV": 1.5, "resistivity_times_mean_free_path_along_best_axis_1e-16_ohm_m2": 49.4, "resistivity_times_mean_free_path_along_worst_axis_1e-16_ohm_m2": 78.9, "spin_polarisation_of_current_percent": 57}, "structure": {"cell": {"a": 3.604, "c": 27.801}, "sites": [["Y", "3a", 0, 0, 0], ["Y", "6c", 0, 0, 0.2153], ["C", "3b", 0, 0, 0.5]], "relaxed_in": "r²SCAN", "starting_structure": "a calculated one from the Alexandria database"}, "ground_state": {"method": "r²SCAN", "program": "dft", "energy_above_hull_meV_per_atom": 56, "magnetic_order": "ferromagnetic", "kind_of_order_is_decided_in_this_method": false}, "notes_on_the_results": {"notes": ["The plasma frequency is 1.14 eV in the ab plane and 1.50 along c, with a root mean square of 1.27.", "The resistivity times λ is 78.9 × 10⁻¹⁶ Ω m² in the ab plane and 49.4 along c, with a harmonic mean of 65.8.", "The mean plasma frequency is 1.13 eV for the majority spin and 0.59 eV for the minority spin, which add in squares. In these sums the two spins have 0.34 and 0.08 states per eV and atom, with root-mean-square velocities of 1.92 and 2.06 × 10⁵ m/s. With one relaxation time, the current's spin polarisation is 57%, in favour of the majority spin.", "The remaining notes are on the crystal's structure and ground state.", "Another structure of this formula, one from Alexandria in space group Immm, lies 7 meV per atom below the crystal.", "A distortion to a lower symmetry shifts atoms by up to 0.03 Å, which is averaged out in the structure that is given."]}, "run_times": {"this_property": ["r²SCAN single point with band energies, 14 runs (16 atoms, 256 k-points, spin-polarised): from 27 s (bands at 21 k-points) to 2.0 min (bands at 593 k-points) on 16 vCPUs, summing to 21 min.", "BoltzTraP2, band interpolation and Boltzmann transport, 5 runs (16 atoms): from 4 s (23 bands, 21 irreducible k-points) to 77 s (25 bands, 2,964 irreducible k-points) on 4 vCPUs (Intel Xeon), summing to 1.7 min.", "Together these used 5.7 vCPU-hours."]}}